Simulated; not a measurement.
{"formula": "SrSn2Se4", "space_group": "Fdd2", "property": "relaxed structure and ground state", "method": {"name": "r²SCANh", "program": "dft", "in_general": "The crystal is relaxed with density functional theory in a plane-wave PAW code, using r²SCANh, a hybrid of r²SCAN with a tenth of exact exchange, with spin. DFT starts from a learned potential's guess (PET-MAD or PET-OMat) where that lies near the starting structure, and from the starting structure too where the guess goes far. A few collinear magnetic orders are tried wherever a moment survives, and the relaxation keeps the starting symmetry unless such an order lowers it. All this is at 0 K, for perfectly ordered crystals, without zero-point energy, spin–orbit coupling, a Hubbard U or long-range dispersion forces. Here r²SCAN relaxes each crystal first and searches its magnetic orders. r²SCANh then relaxes it again on a coarser k-mesh, and its energy is corrected to the usual mesh by the change that r²SCAN shows between the two. That leaves an error of about 2 meV per atom in an insulator, and up to 20 in a metal. Where both functionals give a crystal no moments and a gap of over 0.15 eV, and r²SCAN shows that the coarser mesh displaces its structure, that is corrected in the same way."}, "structure": {"cell": {"a": 21.304, "b": 21.207, "c": 15.495}, "sites": [["Sr", "8a", 0, 0, 0], ["Sr", "8a", 0, 0, 0.4686], ["Sr", "16b", 0.0038, 0.2464, 0.9923], ["Sn", "16b", 0.0559, 0.1253, 0.1896], ["Sn", "16b", 0.0796, 0.3754, 0.2792], ["Sn", "16b", 0.1061, 0.3743, 0.783], ["Sn", "16b", 0.1151, 0.1252, 0.7551], ["Se", "16b", 0.0367, 0.3747, 0.5899], ["Se", "16b", 0.0307, 0.1228, 0.8711], ["Se", "16b", 0.0162, 0.127, 0.3433], ["Se", "16b", 0.0277, 0.3782, 0.0716], ["Se", "16b", 0.1102, 0.2204, 0.655], ["Se", "16b", 0.1124, 0.031, 0.6536], ["Se", "16b", 0.1211, 0.2188, 0.1398], ["Se", "16b", 0.1212, 0.0313, 0.1414]], "relaxed_in": "r²SCANh", "starting_structure": "a measured one from the Crystallography Open Database", "before_relaxation": {"space_group": "Fdd2", "cell": {"a": 21.892, "b": 21.893, "c": 13.547}, "sites": [["Sr", "8a", 0, 0, 0], ["Sr", "8a", 0, 0, 0.4948], ["Sr", "16b", 0.0018, 0.2473, 0.9958], ["Sn", "16b", 0.0683, 0.1254, 0.2067], ["Sn", "16b", 0.0741, 0.3748, 0.2785], ["Sn", "16b", 0.1127, 0.3761, 0.7489], ["Sn", "16b", 0.114, 0.1246, 0.7488], ["Se", "16b", 0.0317, 0.3755, 0.6107], ["Se", "16b", 0.0337, 0.1231, 0.8794], ["Se", "16b", 0.0359, 0.127, 0.3844], ["Se", "16b", 0.0369, 0.3743, 0.0979], ["Se", "16b", 0.1205, 0.2153, 0.6332], ["Se", "16b", 0.121, 0.0355, 0.6299], ["Se", "16b", 0.1222, 0.2156, 0.1301], ["Se", "16b", 0.1227, 0.034, 0.1329]]}}, "values": {"volume_Å3_per_atom": 31.25, "density_g_per_cm3": 4.86, "formation_energy_eV_per_atom": -0.977, "band_gap_eV": 2.12, "least_direct_gap_eV": 2.15, "magnetic_order": "none"}, "measured": ["The calculation began from the structure of COD 4000406 (Assoud et al., Chemistry of Materials, 2004, doi:10.1021/cm0499242)."], "notes_on_the_results": {"notes": ["Relaxed SrSn₂Se₄: space group Fdd2, 56 atoms in the primitive cell, 31.25 Å³ per atom, 4.86 g/cm³", "Neighbours: Sr1 and Sr3 have 8 Se at 3.09 to 3.57 Å [SrSe₈ triangular dodecahedron]. Sr2 has 8 Se (6 at 3.09 to 3.34 and 2 at 3.79 Å). Sn1 and Sn4 have 4 Se at 2.51 to 2.55 Å [SnSe₄ tetrahedron, angles 103 to 118°]. Sn2 and Sn3 have 4 Se (3 at 2.75 to 2.87 and 1 at 3.34 to 3.40 Å) [SnSe₄, with angles of 83 to 135°; more Se from 3.71 Å]. Se1 and Se4 have 2 Sn (1 at 2.51 and 1 at 3.34 to 3.40 Å) and 2 Sr at 3.09 to 3.10 Å. Se2, Se3, Se7 and Se8 have 2 Sn at 2.53 to 2.85 Å (80 to 104° apart) and 2 Sr at 3.28 to 3.56 Å. Se5 has 2 Sn at 2.55 and 2.87 Å (80° apart) and 2 Sr at 3.20 and 3.57 Å. Se6 has 2 Sn at 2.54 and 2.80 Å (82° apart) and 2 Sr at 3.25 and 3.79 Å. The shortest Sn–Sn distance is 3.48 Å and Sr–Sn 3.91 Å.", "DFT ends in this structure both from the starting structure and from a learned potential's guess. Those two relaxations were in r²SCAN, from whose result r²SCANh went on.", "Formation energy: −0.977 eV per atom, from fcc Sr (space group Fm-3m, ferromagnetic in the lowest state that our search found in r²SCANh, unlike the real metal; the moments lower it by about 15 meV per atom), grey Sn (space group Fd-3m) and trigonal Se (space group P3_121).", "Magnetism: no moments.", "r²SCAN had relaxed the crystal to 31.23 Å³ per atom.", "Band gap (r²SCANh): 2.12 eV, indirect, from a point near k = (0.27, 0, 0.3) to a point near k = (0, 0, 0.39). At their nearest, the two edges' k-points lie 0.09 Å⁻¹ apart. The least direct gap is 2.15 eV, at a point near k = (0.12, 0, 0.33). On this structure r²SCAN's gap is 1.65 eV, and its least direct gap is 1.67 eV. Here k is in the reciprocal axes of the conventional cell."]}, "run_times": {"this_calculation": ["The learned potential PET-MAD, first guess at the structure, which DFT may not use (56 atoms): 29 s on 4 vCPUs (AMD EPYC).", "r²SCAN single point, 4 runs (56 atoms): from 37 s to 1.7 min (both of those: 2×2×2 k-mesh, spin-polarised) on 16 vCPUs (AMD EPYC), summing to 4.3 min.", "r²SCAN single point (56 atoms, 2 k-points): 23 s on 4 vCPUs (AMD EPYC).", "r²SCAN relaxation, 3 runs (56 atoms, 2×2×2 k-mesh): from 22 s (2 steps) to 2.1 min (9 steps) on 16 vCPUs, summing to 4.2 min.", "r²SCANh relaxation (56 atoms, 2 k-points, 8 steps): 1.7 min on 32 vCPUs (AMD EPYC).", "r²SCAN single point with band energies, 4 runs (56 atoms, 2×2×2 k-mesh): from 73 s (bands at 13 k-points) to 3.9 min (bands at 43 k-points) on 16 vCPUs, summing to 10 min.", "r²SCANh single point with band energies (56 atoms, 4 k-points, bands at 3 k-points): 7.2 min on 32 vCPUs (AMD EPYC).", "Together these used 9.9 vCPU-hours."]}}